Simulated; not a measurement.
{"title": "CF₄ breaking its C–F bond, on bare Ru(10-10)", "sort": "an etchant's dissociation", "process": "chemical etching, by neutral molecules or atoms in a vacuum, with no ions, light or solvent", "equation": "the surface + CF₄(g) → CF₃ (on 2 Ru) + F (on 1 Ru)", "notation": "A star marks an atom that is bound to the rest of the solid, a dot a dangling bond, and (g) one molecule or atom in the gas.", "surface": "bare Ru(10-10).", "molecules": ["CF₄, carbon tetrafluoride"], "series": [{"series": "A molecule breaks one of its bonds on a bare surface (the surface: bare Ru(10-10))", "what_changes": "the etchant", "here": "CF₄"}, {"series": "A molecule breaks one of its bonds on a bare surface (the etchant: CF₄)", "what_changes": "the surface and its site", "here": "bare Ru(10-10)"}], "method": {"slab": "The slab was cut from the bulk crystal, with 8 atomic layers. The lowest 4 are held at the bulk's places. For this record DFT relaxed all but the 32 held atoms of the slab's 64 (Ru₆₄), in a periodic cell of 10.79 by 10.07 Å at 122° (0.92 nm²) that is 25 Å high.", "dft": "Plane-wave PAW DFT, with a cutoff of 570 eV (around which the plane waves fade out), a 3×3 mesh of k-points centred on Γ, Gaussian smearing of 0.2 eV and a dipole correction. Each gas is one molecule in a box, at the same cutoff. Structures were converged on r²SCAN+rVV10's own forces, to 0.03 eV/Å unless a doubt says otherwise, by our optimiser, in which a learned potential only chooses the next point. Each energy is then a single point with a search for lower electronic states, magnetic ones included. The values in rev-vdW-DF2 and RPBE are such single points on r²SCAN+rVV10's structures, and not those methods' own minima or saddles. RPBE has no dispersion term, so can put a state that dispersion binds, as it does a large adsorbed molecule, far too high.", "search": "Paths were searched with the potential PET-MAD (PET-MAD-S 1.6, learned from r²SCAN without spin), with D3(BJ) added. From 6 choices of reacting atoms it relaxed 101 poses with the bonds half made, tried to climb from 22 of them to saddles, and drove the bonds from 10 other starts, and found 22 paths, repeats included. The choices were of these sorts: with only F drawn to Ru; with F drawn to Ru and C to Ru. 2 of the lowest paths were then tried in DFT. The record gives one that runs downhill from the gas if there is one, and otherwise the lowest, preferring those without side reactions. Each saddle has a negative curvature in DFT, and was followed down on both sides. A lower path, or another reaction altogether, may exist. Any barrier between the gas and the path's start wasn't searched for in DFT. Beside those counts, a second search from 40 new starts, with another learned potential, offered DFT no further path. The lowest product was sought from poses of the whole gas, and then by 397 relaxations in another learned potential, with the fragments set down at random sites or as in like cases' products. DFT relaxed 4 of the forms that those searches gave. The times that are listed leave out those searches' runs on the potentials.", "zero_point_terms": "They are harmonic, from the vibrations of 7 atoms at and around the reacting bonds, with all the others held.", "warnings": "The optimiser's points go through the program's interface for dynamics, which can warn of a trajectory's energy whenever the search jumps to an unrelated structure. A real change of electronic state at a given structure shows against its single point, and is then listed as a doubt."}, "known_errors": ["This sort of step hasn't been checked against measurements. Where 17 saddles from the same search were set against experiments, mostly for small molecules on silicon and metals, r²SCAN+rVV10's energy from the gas was off by 0.38 eV on average (70% of their mean size), and too low in 16. In a related check of 14 measured bonds of H, O, Cl and I atoms to metals, r²SCAN+rVV10 overbound by a mean 12% (28% in the four with a halogen), where RPBE erred by 5%.", "In a random 44 steps with a whole barrier, a harder search from another seed moved that by a mean 0.04 eV (3%), and lowered no highest saddle by over 0.05 eV, but in two it found only a barrier 0.3 or 0.5 eV (5 or 48%) higher. Of eight with a partial or stray path, it lowered one by 1.05 eV (75% of those barriers' mean). Of 11 with no barrier, it gave a saddle in one. ", "Energies are electronic ones, extrapolated to no smearing, with no zero-point, thermal or entropy terms and no spin–orbit coupling. They hold for this slab and coverage, and the slab's size wasn't varied for this case."], "doubts": ["Some of these results are doubtful; see the notes after them."], "reacting_bonds": {"mechanism_searched": "One C–F bond parts. The halves were drawn towards open atoms of the surface, but are free to end anywhere, or to part further.", "site_and_mechanism": "with F drawn to Ru and C to Ru", "bonds_to_break": ["F66–C65"], "pairs_that_the_search_drew_together": ["Ru57–F66", "Ru49–C65"]}, "outcome": "One saddle was found on the path. The lowest product found with no other bond of the gas parted is CF₃ (on 2 Ru) + F (on 2 Ru).", "values": [{"quantity": "barrier", "definition": "The energy of the saddle less that of the path's start.", "eV": {"r²SCAN+rVV10": 1.52, "rev-vdW-DF2": 1.33, "RPBE": 1.34}, "agreement": "The slab's 2 methods with dispersion span 0.19 eV, or 12% of r²SCAN+rVV10's value.", "zero_point_term_to_add_eV": {"r²SCAN+rVV10": -0.1}}, {"quantity": "saddle's energy from the gas", "definition": "The energy of the saddle less that of the reactants apart. It's negative where the saddle lies below the gas's level.", "eV": {"r²SCAN+rVV10": 1.24, "rev-vdW-DF2": 1.19, "RPBE": 1.56}, "agreement": "The slab's 2 methods with dispersion agree on the sign, and span 0.05 eV, or 4% of r²SCAN+rVV10's value. RPBE, without dispersion, has the same sign as r²SCAN+rVV10.", "zero_point_term_to_add_eV": {"r²SCAN+rVV10": -0.09}}, {"quantity": "reverse barrier", "definition": "The energy of the saddle less that of the path's end.", "eV": {"r²SCAN+rVV10": 2.49, "rev-vdW-DF2": 2.36, "RPBE": 2.1}, "agreement": "The slab's 2 methods with dispersion span 0.13 eV, or 5% of r²SCAN+rVV10's value.", "zero_point_term_to_add_eV": {"r²SCAN+rVV10": 0.0}}, {"quantity": "largest rise", "definition": "Each method's own largest rise from one state to a later one, between the reactants and the products, among the states that it calculated. In r²SCAN+rVV10 it's from the path's start to the saddle.", "eV": {"r²SCAN+rVV10": 1.52, "rev-vdW-DF2": 1.33, "RPBE": 1.56}, "agreement": "The slab's 2 methods with dispersion span 0.19 eV, or 12% of r²SCAN+rVV10's value.", "zero_point_term_to_add_eV": {"r²SCAN+rVV10": -0.1}}, {"quantity": "adsorption energy", "definition": "The energy of the path's start less that of the reactants apart. It's negative where the gas binds, before it reacts. Only places near the reacting sites were searched.", "eV": {"r²SCAN+rVV10": -0.28, "rev-vdW-DF2": -0.14, "RPBE": 0.22}, "agreement": "The slab's 2 methods with dispersion agree on the sign, and span 0.14 eV, or 50% of r²SCAN+rVV10's value. RPBE, without dispersion, has the opposite sign to r²SCAN+rVV10.", "zero_point_term_to_add_eV": {"r²SCAN+rVV10": 0.01}}, {"quantity": "reaction energy", "definition": "The energy of the path's end less that of the reactants apart. It's negative where the step releases energy. The product is the minimum in which this path ends, and may not be the lowest.", "eV": {"r²SCAN+rVV10": -1.24, "rev-vdW-DF2": -1.17, "RPBE": -0.53}, "agreement": "The slab's 2 methods with dispersion agree on the sign, and span 0.07 eV, or 6% of r²SCAN+rVV10's value. RPBE, without dispersion, has the same sign as r²SCAN+rVV10.", "zero_point_term_to_add_eV": {"r²SCAN+rVV10": -0.08}}, {"quantity": "reaction energy to the lowest product found", "definition": "The energy of the same bond's splitting, to the lowest product of a separate search over sites and conformers, which a learned potential proposed and DFT relaxed. No path to that product was calculated. This case's series take this value. In it C65 is bonded to F67, F68, F69 and Ru63; F66 is bonded to Ru62 and Ru64.", "eV": {"r²SCAN+rVV10": -1.4, "rev-vdW-DF2": -1.27, "RPBE": -0.55}, "agreement": "The slab's 2 methods with dispersion agree on the sign, and span 0.13 eV, or 9% of r²SCAN+rVV10's value. RPBE, without dispersion, has the same sign as r²SCAN+rVV10."}], "rate_constants": {"about": "log₁₀ of rates in s⁻¹ over one saddle at one site, by harmonic transition-state theory. Each takes its method's energies, and r²SCAN+rVV10's quantum vibrations of the atoms that the zero-point terms cover, with those under 50 cm⁻¹ raised to that. The spread is that of the methods with dispersion. It isn't the whole error, since tunnelling, other paths, anharmonic motion and the other atoms' entropy are left out. None is given where a barrier is too low for the theory, or from a molecule that the method binds by under 3kT. They haven't been checked against measurements, and aren't rates of growth or etching.", "tables": [{"of": "From the gas over the saddle. It's for a free site and an ideal gas at 1 Torr, and holds while adsorbed molecules mostly desorb again. None is given where they would mostly fill the site.", "rates": [{"celsius": 25, "log10_per_second": {"r²SCAN+rVV10": -17.0, "rev-vdW-DF2": -16.0, "RPBE": -22.4}, "spread_in_decades": 1.0}, {"celsius": 250, "log10_per_second": {"r²SCAN+rVV10": -7.8, "rev-vdW-DF2": -7.3, "RPBE": -10.9}, "spread_in_decades": 0.5}, {"celsius": 600, "log10_per_second": {"r²SCAN+rVV10": -2.7, "rev-vdW-DF2": -2.4, "RPBE": -4.5}, "spread_in_decades": 0.3}]}, {"of": "From the path's start over the saddle. The molecule can desorb instead, so this doesn't rank gases by how readily they react.", "rates": [{"celsius": 25, "log10_per_second": {"r²SCAN+rVV10": -11.1, "rev-vdW-DF2": -7.9, "RPBE": null}, "spread_in_decades": 3.2}, {"celsius": 250, "log10_per_second": {"r²SCAN+rVV10": -0.4, "rev-vdW-DF2": null, "RPBE": null}}, {"celsius": 600, "log10_per_second": {"r²SCAN+rVV10": 5.3, "rev-vdW-DF2": null, "RPBE": null}}]}, {"of": "Backwards from the path's end over the saddle.", "rates": [{"celsius": 25, "log10_per_second": {"r²SCAN+rVV10": -28.9, "rev-vdW-DF2": -26.7, "RPBE": -22.4}, "spread_in_decades": 2.2}, {"celsius": 250, "log10_per_second": {"r²SCAN+rVV10": -10.7, "rev-vdW-DF2": -9.4, "RPBE": -6.9}, "spread_in_decades": 1.3}, {"celsius": 600, "log10_per_second": {"r²SCAN+rVV10": -1.0, "rev-vdW-DF2": -0.3, "RPBE": 1.2}, "spread_in_decades": 0.7}]}]}, "notes": ["Where two minima follow each other on the path, the saddle between them wasn't located. They can differ in conformation or in bonding.", "rev-vdW-DF2's values are less sure, since the program warned of the saddle (unconfirmed state).", "In rev-vdW-DF2 the atoms' moments differ much from r²SCAN+rVV10's in the surface before the step, the path's start, the saddle and the path's end.", "RPBE's values are less sure, since the program warned of the saddle (unconfirmed state).", "In RPBE the atoms' moments differ much from r²SCAN+rVV10's in the surface before the step, the path's start, the saddle and the path's end."], "states": {"about": "All of these are r²SCAN+rVV10's, unless a key names another method. An atom's number is its place in the cell, and a bonded neighbour is any atom within about 1.3 times the sum of the covalent radii, which at a saddle can be a mere contact. Energies count from the surface before the step, with any arriving gas far away. An imaginary wavenumber is from DFT's curvature along a direction that the optimiser's model gave, so its size is a lower limit. Atoms' moments are Hirshfeld's. Where a molecule has no bound empty level, its LUMO is a state of its box. A d band's centre is taken from 10 eV below the Fermi level to 5 eV above. The dipole is the whole cell's, and is positive where its positive end is on top.", "in_order": [{"state": "the surface before the step", "is": "a minimum", "bonded_neighbours_Å": {"Ru49": "10 Ru at 2.61 to 2.70", "Ru57": "8 Ru at 2.60 to 2.70"}, "bader_charges_e": {"Ru49": -0.03, "Ru57": -0.05}, "moments_muB": {"cell": 0.0, "Ru49": 0.0, "Ru57": 0.77}, "work_function_eV": 4.86, "d_band_centres_from_the_fermi_level_eV": {"Ru49": -1.85, "Ru57": -1.68}, "cell's_moment_by_method_muB": {"r²SCAN+rVV10": 0.0, "rev-vdW-DF2": 0.0, "RPBE": 0.0}, "dipole_e_Å": 0.01}, {"state": "the arriving gas", "is": "a molecule of CF₄", "lengths_Å": {"F66–C65": 1.32}, "bonded_neighbours_Å": {"C65": "F67 1.32, F66 1.32, F69 1.32, F68 1.32", "F66": "C65 1.32"}, "bader_charges_e": {"C65": 2.66, "F66": -0.66}, "homo_lumo_gap_eV": {"r²SCAN+rVV10": 10.81}}, {"state": "the path's start", "is": "a minimum", "energy_eV": -0.28, "lengths_Å": {"F66–C65": 1.32, "Ru57–F66": 3.98, "Ru49–C65": 4.93}, "bonded_neighbours_Å": {"Ru49": "10 Ru at 2.61 to 2.70", "Ru57": "8 Ru at 2.59 to 2.71", "C65": "F66 1.32, F67 1.32, F68 1.33, F69 1.33", "F66": "C65 1.32"}, "bader_charges_e": {"Ru49": -0.04, "Ru57": -0.01, "C65": 2.65, "F66": -0.67, "sum over the atoms from the gas": -0.04}, "moments_muB": {"cell": -0.02, "Ru49": 0.0, "Ru57": 0.65, "C65": 0.0, "F66": 0.0}, "work_function_eV": 4.56, "dipole_e_Å": 0.16}, {"state": "intermediate 1", "is": "a minimum", "energy_eV": -0.28, "lengths_Å": {"F66–C65": 1.33, "Ru57–F66": 2.84, "Ru49–C65": 4.33}}, {"state": "the saddle", "is": "a saddle", "energy_eV": 1.24, "lengths_Å": {"F66–C65": 2.03, "Ru57–F66": 1.98, "Ru49–C65": 4.22}, "imaginary_wavenumber_per_cm": 276, "bonded_neighbours_Å": {"Ru49": "10 Ru at 2.61 to 2.70", "Ru57": "F66 1.98, 8 Ru at 2.61 to 2.73", "C65": "F67 1.30, F68 1.31, F69 1.31", "F66": "Ru57 1.98"}, "bader_charges_e": {"Ru49": -0.02, "Ru57": 0.27, "C65": 2.18, "F66": -0.61, "sum over the atoms from the gas": -0.44}, "moments_muB": {"cell": -1.54, "Ru49": -0.06, "Ru57": 0.35, "C65": -0.4, "F66": 0.0}, "work_function_eV": 4.81, "dipole_e_Å": 0.04}, {"state": "the path's end", "is": "a minimum", "energy_eV": -1.24, "lengths_Å": {"F66–C65": 4.25, "Ru57–F66": 1.89, "Ru49–C65": 3.54}, "bonded_neighbours_Å": {"Ru49": "10 Ru at 2.60 to 2.71", "Ru57": "F66 1.89, 8 Ru at 2.62 to 2.73", "C65": "F67 1.33, F69 1.34, F68 1.47, Ru64 2.09", "F66": "Ru57 1.89"}, "bader_charges_e": {"Ru49": 0.01, "Ru57": 0.35, "C65": 1.52, "F66": -0.6, "sum over the atoms from the gas": -1.05}, "moments_muB": {"cell": -0.97, "Ru49": -0.04, "Ru57": 0.42, "C65": 0.0, "F66": 0.05}, "work_function_eV": 5.69, "dipole_e_Å": -0.41, "other_bonds_since_the_reactants": "Ru62–F68 and Ru64–C65 formed"}]}, "structures": {"about": "Positions in Å of the reacting groups and the atoms that hold them, with the vacuum along +z. The minima and saddles are r²SCAN+rVV10's. The slab is periodic in its plane, so two bonded atoms may be printed a cell apart.", "the path's start": "Ru49 4.05 5.31 13.01; Ru57 5.40 7.44 13.69; Ru62 2.70 3.19 13.70; Ru64 5.39 3.19 13.70; C65 4.08 8.04 17.12; F66 4.10 9.34 16.93; F67 4.10 7.76 18.40; F68 2.98 7.53 16.57; F69 5.15 7.49 16.54", "the saddle": "Ru49 4.05 5.33 13.00; Ru57 5.40 7.42 13.76; Ru62 2.70 3.19 13.69; Ru64 5.39 3.20 13.69; C65 4.95 5.98 17.07; F66 5.43 7.45 15.75; F67 5.14 6.48 18.26; F68 3.69 5.71 16.83; F69 5.74 4.96 16.81", "the path's end": "Ru49 4.05 5.34 13.00; Ru57 5.40 7.44 13.80; Ru62 2.70 3.19 13.71; Ru64 5.37 3.19 13.75; C65 4.80 3.25 15.76; F66 5.42 7.45 15.69; F67 5.13 4.35 16.44; F68 3.34 3.21 15.89; F69 5.19 2.20 16.49"}, "notes_on_the_results": {"doubts": ["In r²SCAN+rVV10 this slab is slightly lower with weak magnetic moments, which are probably an artefact of the functional.", "The program warned of the electronic state or energy of the lowest product (unconfirmed state).", "The program warned of the electronic state or energy of the saddle (changed spin, uncompensated moments)."]}, "run_times": ["search for the step's paths with the learned potential PET-MAD and D3(BJ) (69 atoms): 2,011 s on 16 vCPUs (AMD EPYC).", "starts for a second search with the learned potential PET-MAD and D3(BJ) (69 atoms): 254 s on 8 vCPUs (AMD EPYC).", "searches for saddles and their ends with a learned potential, and not DFT (69 atoms): 38 s on one shared H100.", "r²SCAN+rVV10 relaxation, with the learned potential PET-MAD choosing the steps, 8 runs (64 to 69 atoms): 124 to 1,703 s each on 16 vCPUs (AMD EPYC, AMD EPYC 9755, Intel Xeon, Intel Xeon 6975P-C).", "r²SCAN+rVV10 single point, with a search for lower electronic states, 12 runs (64 to 69 atoms): 2,446 to 4,450 s each on 16 vCPUs (AMD EPYC, AMD EPYC 9755, Intel Xeon, Intel Xeon 6975P-C).", "r²SCAN+rVV10 relaxation of a molecule in the DFT code, with the learned potential PET-MAD choosing the steps (5 atoms): 15 s on 8 vCPUs (AMD EPYC).", "r²SCAN+rVV10 single point of a molecule in the DFT code, with a search for lower electronic states (5 atoms): 16 s on 8 vCPUs (AMD EPYC).", "r²SCAN+rVV10 search for saddles and their ends in the DFT code, with the learned potential PET-MAD choosing the steps (69 atoms): 37,882 s on 16 vCPUs (AMD EPYC).", "rev-vdW-DF2 single point, with a search for lower electronic states, 2 runs (64 to 69 atoms): 645 to 796 s each on 16 vCPUs (AMD EPYC 9755, Intel Xeon).", "RPBE single point, with a search for lower electronic states, 2 runs (64 to 69 atoms): 589 to 751 s each on 16 vCPUs (AMD EPYC 9755, Intel Xeon).", "rev-vdW-DF2 single point of a molecule in the DFT code, with a search for lower electronic states (5 atoms): 10 s on 8 vCPUs (AMD EPYC).", "RPBE single point of a molecule in the DFT code, with a search for lower electronic states (5 atoms): 5 s on 8 vCPUs (AMD EPYC).", "rev-vdW-DF2 single points on 3 structures in the DFT code, with a search for lower electronic states (69 atoms): 2,075 s on 16 vCPUs (Intel Xeon 6975P-C).", "RPBE single points on 3 structures in the DFT code, with a search for lower electronic states (69 atoms): 2,442 s on 16 vCPUs (Intel Xeon 6975P-C).", "r²SCAN+rVV10 force constants by finite differences in the DFT code, 4 runs (64 to 69 atoms): 3,483 to 7,564 s each on 16 vCPUs (AMD EPYC 9755, Intel Xeon, Intel Xeon 6975P-C).", "r²SCAN+rVV10 force constants by finite differences in the DFT code (5 atoms): 65 s on 8 vCPUs (AMD EPYC)."]}